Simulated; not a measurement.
{"formula": "Mg2FeTa2O8", "space_group": "C2/c", "property": "band gap", "method": {"name": "HSE06, without phonons or spin–orbit coupling, but for the values that name the coupling", "program": "dft", "known_error": "In our tests on 44 magnetic insulators of 3d metals, HSE06 missed the measured gap, mostly an edge of absorption, by 0.7 eV on average, and was usually too wide."}, "notes": ["The least direct gap is taken within one spin.", "HSE06's band edges were sought on its k-mesh, at points where the ground state's bands lie at or near their edges, and where its own levels pointed to a narrower gap. So a place that symmetry doesn't fix is usually taken from those bands, and is only rough.", "Excitations within a partly filled d shell can absorb light far below this gap.", "That is with the moments along c, and is only an estimate, since a magnet's band edges may be other states in the two methods.", "Coordinates of k are in the reciprocal axes of the conventional cell.", "The remaining notes are on the crystal's structure and ground state.", "r²SCAN+U can choose the wrong magnetic order, or give one to a crystal that really has none."], "caution": "The crystal's structure or ground state is in some doubt; see the notes after the results.", "values": {"band_gap_eV": 3.18, "gap_type": "indirect", "valence_top_at": "Γ", "conduction_bottom_at": "near k = (0.34, 0.03, 0.44)", "least_direct_gap_eV": 3.25, "least_direct_gap_at": "near k = (0.25, 0.08, 0.42)", "band_gap_with_spin_orbit_eV": 3.16, "sizes_of_the_largest_moments_within_atomic_spheres_μB": {"Fe": 3.44}}, "structure": {"cell": {"a": 19.076, "b": 5.981, "c": 5.134, "beta": 89.41}, "sites": [["Mg", "8f", 0.2284, 0.1411, 0.2539], ["Fe", "4e", 0, 0.1509, 0.25], ["Ta", "8f", 0.1169, 0.3348, 0.7603], ["O", "8f", 0.0599, 0.1277, 0.9188], ["O", "8f", 0.0726, 0.3923, 0.427], ["O", "8f", 0.1874, 0.3967, 0.0471], ["O", "8f", 0.1914, 0.146, 0.6198]], "relaxed_in": "r²SCAN+U (U = 2.5 eV on Fe)", "starting_structure": "a calculated one from the Materials Project"}, "ground_state": {"method": "r²SCAN+U", "program": "dft", "energy_above_hull_meV_per_atom": 12, "band_gap_eV": 2.64, "band_gap_with_spin_orbit_eV": 2.62, "magnetic_order": "ferromagnetic", "kind_of_order_is_decided_in_this_method": false}, "notes_on_the_results": {"notes": ["Both edges belong to the minority spin.", "The gap with spin–orbit coupling is HSE06's, less the 0.02 eV that the coupling takes from the gap in r²SCAN+U on this structure.", "The remaining notes are on the crystal's structure and ground state.", "The lowest calculated mixture of competing phases rests on the fitted energy of Fe, with which that metal's compounds are usually off by 0.1 eV for each of its atoms, and seldom by over 0.3. Alloys and other metal-rich compounds of Fe are left out in r²SCAN+U, and one of them might lower the mixture.", "The magnetic order is undecided, since the lowest states are too close to rank with confidence.", "The gap depends on the order: in r²SCAN+U and on the same k-points, another state, with opposed spins and no net moment, has a gap that is 0.09 eV wider."]}, "run_times": {"this_property": ["HSE06 single point with band energies (26 atoms, 24 k-points, bands at 4 k-points, spin-polarised): 2.0 min on 16 vCPUs (AMD EPYC)."]}}